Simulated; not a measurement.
{"formula": "BaBi2O4", "space_group": "C2/m", "property": "point defect", "of": {"defect": "N on O's site", "site": ["O", "4i", 0.0843, 0, 0.165]}, "method": {"name": "r²SCAN+rVV10 supercell at one k-point, searched from several starting structures in PBEsol, corrected for its size, and set against HSE06's band edges", "program": "VASP 6.6.1, with our DFT code for the band edges and the permittivity, and pydefect 0.10.1 for the correction", "known_error": "Twenty-four acceptors' levels were 0.26 eV from measured ones on average, and mostly too deep; formation energies were 0.5 eV off for Schottky and Frenkel pairs, nearly all in halides, and a like calculation of neutral oxygen vacancies was 0.8 eV off."}, "notes": ["Charges from +3 to −1 were calculated, in a supercell of 56 atoms whose images lie 10.7 Å apart. There, at one mean-value k-point, away from Γ, VASP relaxed 20 defect structures with PBEsol, and then, with r²SCAN+rVV10, the best at each charge that the defect held. A relaxation stops, often at its first step in the second functional, once it is predicted to gain under 4 meV more in the first or 8 meV in the second, and that gain is counted. One that runs out of steps may have up to 50 meV left. The size correction (after Kumagai and Oba) uses a static permittivity of 9 to 38 by axis. Of three sites it is on the one that is lowest at a charge of −1, by 0.05 and 0.77 eV in PBEsol. Its other charges were started only there, and on another site its levels may differ. Of the four sites that O has, only three were calculated.", "Each charge's spin was chosen at a k-point that splits degenerate levels, and in PBEsol unless another came close there, so a higher one may be the true one. Only the nearest neighbours are listed, so longer bonds may be left out. In such a compound of Bi, HSE06's gap may be too wide as well as too narrow, and the levels' depths err with it. The edges' error also passes into the formation energies of charged states, and of those with a shallow or localised carrier.", "The remaining notes are on the crystal's structure and ground state.", "Without spin–orbit coupling, a wide gap in r²SCAN+rVV10 of an oxide of Bi is typically within about 10% of the measured edge of absorption.", "With spin–orbit coupling a gap in r²SCAN+rVV10 is usually too narrow, so it needn't be nearer the real one than the gap without."], "caution": "Some of these results are doubtful; see the notes after them.", "values": {"host_band_gap_eV": 3.72, "stable_charges": null, "transition_levels": [{"charges": "+3/+2", "above_valence_band_eV": 0.97, "below_conduction_band_eV": 2.75}, {"charges": "+2/+1", "above_valence_band_eV": null, "below_conduction_band_eV": null}, {"charges": "+1/-1", "above_valence_band_eV": null, "below_conduction_band_eV": null}], "formation_energy_with_fermi_level_at_valence_band_top_eV": {"+3": -0.34, "+2": 0.63, "+1": null, "0": 3.49, "-1": 4.84}, "formation_energy_with_fermi_level_in_mid_gap_eV": 2.98, "growth_for_these_energies": {"favours_the_defect": "most", "chemical_potentials_from_elements_at_0_K_eV": {"N": -1.03, "O": -2.3}, "in_equilibrium_with": ["elemental Bi", "N₂ gas at 1000 K and 1 bar", "solid Ba₂Bi₂O₅ from the Materials Project"]}, "unpaired_electrons": {"+3": 2, "+2": 1, "+1": 0, "-1": 0}, "capture_of_a_carrier": {"charge_before": 0, "captures": "electron", "zero_phonon_line_eV": 2.37, "relaxation_energy_eV": 0.7, "mean_phonon_energy_meV": 40, "huang_rhys_factor": 17.6, "classical_barrier_to_nonradiative_capture_eV": 1.0, "emission_peak_if_radiative_eV": 1.67, "emission_width_at_300_K_eV": 0.49}}, "structure": {"cell": {"a": 19.614, "b": 4.425, "c": 6.076, "beta": 91.65}, "sites": [["Ba", "4i", 0.232, 0, 0.2672], ["Bi", "4i", 0.0993, 0, 0.8142], ["Bi", "4i", 0.4296, 0, 0.736], ["O", "4i", 0.0843, 0, 0.165], ["O", "4i", 0.2022, 0, 0.8403], ["O", "4i", 0.3367, 0, 0.5785], ["O", "4i", 0.4033, 0, 0.0739]], "relaxed_in": "r²SCAN+rVV10", "starting_structure": "a calculated one, made by putting other elements into a structure from the Materials Project or the Crystallography Open Database and relaxing it with the learned potential PET-OMat"}, "ground_state": {"method": "r²SCAN+rVV10", "program": "our DFT code", "energy_above_hull_meV_per_atom": 0, "magnetic_order": "none"}, "notes_on_the_results": {"notes": ["Aligned by the mean electrostatic potential, HSE06's valence-band top lies 0.52 eV below r²SCAN+rVV10's, and its conduction-band bottom 0.19 eV above r²SCAN+rVV10's, whose gap is 3.02 eV with the supercell's settings. These values leave out spin–orbit coupling, which narrows the ground state's gap by 0.16 eV. Unless it is said below, a deep level stays put while those edges move, so its depth changes by that edge's shift.", "At a charge of −1, it has 3 Bi at 2.16 to 2.23 Å and 1 Ba at 2.97 Å, where O had 3 Bi at 2.16 to 2.31 Å and 1 Ba at 2.95 Å. At a charge of +2, with one unpaired electron and 89% of the atoms' spin on one N and one O, it has 1 O at 1.29 Å and 1 Bi at 2.26 Å, where O had 3 Bi at 2.16 to 2.31 Å and 1 Ba at 2.95 Å (of which 1 Ba is now 3.51 Å away and 2 Bi are now 2.54 to 4.01 Å away), and lies 1.6 Å off the site, and one Bi atom has moved 0.7 Å away from the defect's site. At a charge of +3, with two unpaired electrons and 79% of the atoms' spin on one N and one O, it has 1 O at 1.22 Å and 1 Bi at 2.33 Å, where O had 3 Bi at 2.16 to 2.31 Å and 1 Ba at 2.95 Å (of which 1 Ba is now 3.43 Å away and 2 Bi are now 2.77 to 4.11 Å away), and lies 1.7 Å off the site, and one Bi atom has moved 0.9 Å away from the defect's site.", "At a charge of +1 it or the atoms near it can rearrange, but the best such structure that was found misses being stable by 0.57 eV where it comes nearest: it has 1 O at 1.42 Å and 2 Bi at 2.19 to 2.31 Å, where O had 3 Bi at 2.16 to 2.31 Å and 1 Ba at 2.95 Å (of which 1 Ba is now 3.26 Å away and 1 Bi is now 4.25 Å away), and lies 1.9 Å off the site, and one O atom has moved 0.8 Å off its site.", "At a charge of 0 the defect can capture an electron from the conduction-band bottom, which frees 2.37 eV. The atoms then move, by 3.1 amu^½ Å in mass-weighted distance, and give 0.70 eV to phonons, so the emission peaks at 1.67 eV. Of that relaxation, 0.29 eV is the correction for the cell's size, mostly for the ions' polarisation beyond it. The motion and its forces are only those within the cell. By the forces that set off that motion, the phonons' mean energy is 40 meV, and so the Huang–Rhys factor is 18. That makes the band 0.39 eV wide at half its height in the cold, and 0.49 eV at 300 K. The two states' parabolas cross 1.0 eV up, which is the classical barrier to capture without light. Any error in HSE06's gap passes into these energies. This capture is at the level (0/−1), 1.35 eV above the valence-band top and 2.37 eV below the conduction-band bottom. That isn't among the levels above, since the state at a charge of 0 misses being stable by 0.05 eV where it comes nearest. In that state, with one unpaired electron and 66% of the atoms' spin on one N, it has 3 Bi at 2.24 to 2.34 Å, 1 O at 2.69 Å and 1 Ba at 3.02 Å, where O had 3 Bi at 2.16 to 2.31 Å, 1 O at 2.66 Å and 1 Ba at 2.95 Å. Stiff modes rule the phonons' mean energy, so the Huang–Rhys factor is a lower bound. In our tests in GaN, this method's emission peaks were 0.15 to 0.9 eV too low.", "The closed shell at a charge of +1 came out unstable beside a stable open one, from whose structure it wasn't started. So a lower form or spin of it may have been missed, and its energy and levels aren't settled.", "These numbers aren't settled, and are only for information. The charges that came out stable are +3, +2 and −1. With the Fermi level at the valence-band top, the formation energy came out at 2.60 eV at a charge of +1. Counted from the valence-band top, the runs put the level (+2/−1) at 1.40 eV.", "N₂ and O₂ are taken as no richer than at 1000 K and 1 bar, and all else is at 0 K. With the Fermi level less than 0.11 eV above the valence-band top its energy is below zero, so it would form until it had pushed the Fermi level back.", "The remaining notes are on the crystal's structure and ground state.", "The crystal's relaxation moved far from the starting structure."]}, "run_times": {"this_property": ["Our DFT code, r²SCAN single point (14 atoms, 36 k-points): 8 s on 4 vCPUs (AMD EPYC 9R45).", "Our DFT code, r²SCAN single point (14 atoms, 144 k-points): 12 s on 16 vCPUs (AMD EPYC).", "Our DFT code, r²SCAN single point with band energies, 4 runs (14 atoms): from 13 s (100 k-points, bands at 4 k-points) to 29 s (36 k-points, bands at 90 k-points) on 4 vCPUs (Intel Xeon), summing to 86 s.", "Our DFT code, HSE06 single point with band energies (14 atoms, 25 k-points, bands at 6 k-points): 93 s on 16 vCPUs (AMD EPYC).", "Our DFT code, r²SCAN DFPT Γ-point phonons, permittivity and Born charges with their ground state (14 atoms, 36 k-points, further k-points of its own for the field's response): 1.7 min on 4 vCPUs (Intel Xeon 6975P-C).", "pydefect, finite-size charge corrections, 24 runs: 2 to 3 s each on 4 vCPUs, summing to 55 s.", "Its runs, timed or not, include those on the perfect crystal, and any on an element, but not those behind its hull of competing phases."]}}